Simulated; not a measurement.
{"material": "amorphous SiO₂/largely crystalline HfO₂ with an oxide layer of 75% Ca and 25% In", "family": "dipole layers between amorphous silica and largely crystalline hafnia", "design": {"dopant": "In", "codopant": "Ca", "share": 75}, "added_cations_1e14_per_cm2": {"Ca": 5.44, "In": 1.81}, "method": "Learned potentials made this structure. NEP89 quenched the two films, and PET-MAD relaxed them, and then, with every mass set to 25 u, melted the middle of the stack at 5000 K, held it at 3200 K for 4.5 ps, cooled it to 1400 K in 9 ps and then to 100 K, and relaxed it. r²SCAN at 500 eV (PAW, Γ point, dipole correction) then relaxed it for up to 12 steps, towards 0.12 eV/Å. Atoms tagged 0 stayed where the potentials put them, and those tagged 2 moved as one body. The undoped stacks' and crystalline oxides' values were calculated beforehand in the DFT code, with the same PAW files. A threshold shift is the vacuum step of a blank, which is the same stack with a layer of HfO₂, less this stack's.", "check_against_measurements": "This method missed its check: for six elements, differences between mean shifts were 0.32 V off, where 0.25 was allowed and predicting no change gives 0.44. That supports a large change's direction, and not its size. The other quantities are unchecked. No measured shift was compared for Ca. No measured shift was compared for In.", "limits": "There is no silicon channel, gate metal or fixed charge, and the layer was put at the interface by hand. The potentials have no explicit long-range electrostatics. PET-MAD's energies favour large dipoles more than r²SCAN's do, so it probably exaggerates differences between layers. The slab's free faces can set its gap. The melt's height is fixed by an assumed volume for each oxide, which the added thickness mostly repeats.", "note": "This is one small glass. Its step scatters from glass to glass by 0.6 to 1.2 V, depending on the layer, so only the mean of many is a prediction. A state's shares are as the DFT code divides it among the atoms, and another division would give other shares.", "zero_of_the_shifts": "The blank only adds HfO₂ to HfO₂, which should shift nothing, yet its vacuum step lies 0.26 ± 0.05 V from that of the stack with no layer, for an unknown cause. So the zero of these shifts is unsure by about that much, and those from the blank were mostly more negative than the measured ones.", "threshold_shift_of_all_cells_V": {"mean": -0.703, "standard_error": 0.071, "cells": 127, "mean_from_the_stack_with_no_layer": -0.442}, "r2SCAN": {"vacuum_step_hafnia_less_silica_eV": -0.207, "slab_gap_eV": 1.831, "highest_filled_state_shares": {"O": 0.95, "Si": 0.0, "Hf": 0.05, "Ca": 0.0, "In": 0.0}, "lowest_empty_state_shares": {"O": 0.5, "Si": 0.06, "Hf": 0.0, "Ca": 0.02, "In": 0.42}, "threshold_shift_V": -1.352, "largest_force_left_eV_per_angstrom": 0.036, "dopants": {"Ca": {"effective_coordination_number": 4.84, "oxygen_bond_angstrom": 2.329, "share_of_its_oxygens_on_Si": 0.61, "share_of_its_oxygens_on_Hf": 0.58}, "In": {"effective_coordination_number": 3.48, "oxygen_bond_angstrom": 2.042, "share_of_its_oxygens_on_Si": 0.86, "share_of_its_oxygens_on_Hf": 0.14}}, "Si_O_Si_bridges": 40, "oxygens_on_one_Si": 16, "O_O_bonds": 0}, "structure_from_the_learned_potentials": {"cell_angstrom": [10.5, 10.5, 29.0], "elements": "O O Si O O O O Si Si O O Si O O O Si O O Si Si Si O O Si O O O Si O O Si Si O O O O O Si Si O O O Si Si O O Si O O Si O O O O O O O O O Si O Si Si O O O O Si Si O O Si O Hf O Hf O Hf Hf O O Hf Hf O O O O Hf O O O O O O O Hf O Hf O Hf O Hf O O Hf O O Hf O O O Hf O Hf O O O O O Hf O O O Hf O O O O Hf Hf O Hf Hf Hf O O O Hf O O O O O Hf Ca O Ca In Ca O O O O Ca O Ca O Ca O O In", "tags": "01110100010100111001001000001100110001001010111011101010000110101111011111221112112122221122211211111212211122222222111112111212122112122221122211111111111111111", "positions_angstrom": [[2.293, 9.936, 7.288], [7.801, 0.606, 10.223], [4.352, 9.771, 14.521], [4.158, 0.208, 17.801], [10.026, 10.475, 7.493], [9.401, 8.199, 11.189], [7.614, 9.796, 6.184], [3.198, 8.731, 6.693], [0.568, 2.601, 8.761], [3.985, 9.954, 12.881], [9.346, 1.275, 5.396], [5.159, 0.35, 12.121], [1.461, 1.271, 8.768], [9.196, 4.045, 5.527], [4.317, 4.375, 12.788], [6.621, 6.374, 9.842], [6.935, 4.23, 12.945], [6.15, 9.936, 8.34], [1.002, 10.329, 8.187], [5.0, 6.863, 14.382], [3.392, 6.002, 7.57], [3.493, 7.612, 7.846], [5.822, 5.207, 10.693], [0.441, 7.893, 5.893], [5.853, 1.203, 6.378], [0.282, 7.858, 7.535], [1.754, 5.787, 7.636], [6.083, 5.442, 6.835], [6.39, 7.818, 10.417], [5.128, 0.182, 10.529], [0.398, 6.431, 8.345], [9.341, 2.633, 6.317], [5.355, 8.463, 14.662], [3.607, 3.168, 10.613], [2.081, 8.043, 5.621], [0.166, 2.857, 7.219], [4.703, 9.292, 6.212], [2.9, 4.383, 9.838], [6.062, 10.117, 6.723], [10.09, 9.16, 5.312], [2.326, 2.442, 12.836], [6.029, 2.026, 8.839], [8.25, 10.481, 16.39], [9.2, 10.286, 6.088], [0.826, 9.384, 9.532], [1.412, 3.834, 9.386], [0.221, 9.208, 11.002], [9.614, 5.577, 7.749], [10.159, 0.183, 11.474], [3.672, 2.958, 12.227], [9.806, 2.303, 9.763], [6.267, 6.156, 8.278], [5.688, 6.582, 12.903], [4.55, 5.86, 6.368], [3.365, 6.788, 14.17], [10.116, 6.56, 5.381], [7.469, 5.895, 6.062], [5.995, 3.833, 6.839], [8.076, 2.392, 7.296], [6.315, 0.559, 9.492], [2.923, 9.578, 15.228], [9.087, 5.544, 6.173], [9.1, 1.365, 10.879], [3.85, 4.76, 8.539], [1.346, 8.673, 12.067], [4.94, 1.923, 12.468], [8.22, 5.971, 10.249], [9.55, 6.569, 10.898], [6.465, 2.39, 7.321], [8.776, 2.256, 12.187], [0.337, 6.553, 9.919], [5.719, 5.03, 12.289], [6.833, 4.491, 19.971], [8.003, 0.026, 19.539], [4.605, 0.519, 21.679], [8.097, 1.781, 23.258], [8.965, 4.22, 14.919], [1.145, 5.634, 19.436], [2.812, 3.206, 18.317], [6.343, 2.932, 23.686], [6.886, 1.676, 19.371], [5.269, 1.639, 16.753], [9.843, 4.367, 22.155], [9.647, 1.771, 19.871], [4.604, 5.769, 21.673], [9.85, 0.491, 23.632], [1.093, 0.524, 21.674], [4.599, 7.029, 23.255], [1.169, 1.994, 17.854], [2.553, 7.026, 19.433], [9.852, 8.182, 23.685], [8.1, 8.497, 21.871], [4.601, 8.496, 21.866], [5.091, 0.612, 14.964], [8.41, 3.451, 17.473], [4.597, 1.781, 23.258], [6.112, 9.825, 20.035], [4.208, 8.033, 19.526], [9.128, 0.367, 17.747], [7.42, 4.636, 16.148], [3.335, 2.26, 16.409], [1.094, 1.782, 23.256], [1.201, 9.844, 17.938], [1.094, 3.248, 21.865], [1.096, 7.032, 23.251], [3.179, 9.719, 20.086], [4.767, 2.695, 18.491], [8.268, 3.189, 19.402], [6.353, 0.491, 23.629], [4.596, 3.243, 21.863], [2.846, 5.739, 23.617], [9.849, 9.619, 22.158], [8.092, 5.775, 21.674], [2.845, 4.362, 22.152], [8.094, 3.248, 21.867], [1.088, 5.772, 21.671], [4.357, 7.906, 17.593], [2.59, 4.332, 20.032], [7.594, 6.026, 17.599], [9.93, 8.73, 17.97], [9.736, 4.718, 19.937], [2.847, 8.179, 23.683], [2.717, 1.711, 19.797], [4.603, 0.896, 19.631], [1.883, 4.884, 17.648], [6.347, 5.739, 23.631], [8.157, 8.403, 18.88], [6.347, 8.181, 23.688], [2.233, 0.53, 16.597], [6.352, 9.614, 22.16], [8.105, 0.524, 21.676], [0.879, 0.779, 19.541], [7.652, 6.35, 19.583], [6.345, 4.366, 22.157], [8.478, 1.02, 15.216], [9.844, 2.933, 23.685], [2.847, 0.49, 23.625], [8.098, 7.029, 23.259], [2.846, 2.931, 23.683], [5.966, 7.121, 19.765], [9.991, 9.695, 19.989], [1.099, 8.499, 21.861], [9.843, 5.74, 23.627], [2.85, 9.615, 22.158], [1.581, 0.451, 13.275], [5.847, 6.053, 15.47], [10.043, 2.455, 16.189], [8.996, 4.177, 12.882], [6.939, 1.918, 13.869], [6.232, 3.107, 15.783], [10.002, 5.824, 12.25], [6.576, 10.44, 12.718], [2.742, 5.714, 10.773], [6.495, 8.032, 17.016], [0.919, 0.95, 15.253], [2.452, 7.045, 16.978], [0.244, 6.985, 18.064], [7.205, 8.429, 12.277], [6.738, 10.481, 17.008], [8.786, 8.923, 16.213], [2.431, 6.9, 12.324]]}, "structure_after_r2SCAN": {"cell_angstrom": [10.5, 10.5, 29.0], "elements": "O O Si O O O O Si Si O O Si O O O Si O O Si Si Si O O Si O O O Si O O Si Si O O O O O Si Si O O O Si Si O O Si O O Si O O O O O O O O O Si O Si Si O O O O Si Si O O Si O Hf O Hf O Hf Hf O O Hf Hf O O O O Hf O O O O O O O Hf O Hf O Hf O Hf O O Hf O O Hf O O O Hf O Hf O O O O O Hf O O O Hf O O O O Hf Hf O Hf Hf Hf O O O Hf O O O O O Hf Ca O Ca In Ca O O O O Ca O Ca O Ca O O In", "tags": "01110100010100111001001000001100110001001010111011101010000110101111011111221112112122221122211211111212211122222222111112111212122112122221122211111111111111111", "positions_angstrom": [[2.293, 9.936, 7.288], [7.764, 0.626, 10.242], [4.129, 9.85, 14.518], [3.774, 0.208, 17.848], [10.026, 10.475, 7.493], [9.328, 8.22, 11.142], [7.614, 9.796, 6.184], [3.198, 8.731, 6.693], [0.568, 2.601, 8.761], [3.867, 9.994, 12.853], [9.346, 1.275, 5.396], [5.067, 0.365, 12.121], [1.461, 1.271, 8.768], [9.196, 4.045, 5.527], [4.192, 4.405, 12.778], [6.578, 6.392, 9.854], [6.799, 4.293, 12.966], [6.15, 9.936, 8.34], [1.002, 10.329, 8.187], [4.782, 6.914, 14.396], [3.392, 6.002, 7.57], [3.493, 7.612, 7.846], [5.736, 5.271, 10.712], [0.441, 7.893, 5.893], [5.853, 1.203, 6.378], [0.282, 7.858, 7.535], [1.754, 5.787, 7.636], [6.083, 5.442, 6.835], [6.373, 7.847, 10.407], [5.088, 0.191, 10.522], [0.398, 6.431, 8.345], [9.341, 2.633, 6.317], [5.078, 8.512, 14.726], [3.548, 3.179, 10.608], [2.081, 8.043, 5.621], [0.166, 2.857, 7.219], [4.703, 9.292, 6.212], [2.872, 4.4, 9.828], [6.062, 10.117, 6.723], [10.09, 9.16, 5.312], [2.234, 2.436, 12.817], [6.029, 2.026, 8.839], [7.859, 10.444, 16.47], [9.2, 10.286, 6.088], [0.791, 9.399, 9.531], [1.392, 3.851, 9.36], [0.144, 9.237, 10.99], [9.614, 5.577, 7.749], [10.09, 0.21, 11.47], [3.58, 2.971, 12.224], [9.794, 2.302, 9.752], [6.267, 6.156, 8.278], [5.529, 6.651, 12.929], [4.55, 5.86, 6.368], [3.164, 6.795, 14.128], [10.116, 6.56, 5.381], [7.469, 5.895, 6.062], [5.995, 3.833, 6.839], [8.076, 2.392, 7.296], [6.29, 0.56, 9.506], [2.654, 9.722, 15.145], [9.087, 5.544, 6.173], [9.053, 1.414, 10.894], [3.85, 4.76, 8.539], [1.244, 8.687, 12.06], [4.852, 1.945, 12.446], [8.165, 5.965, 10.236], [9.482, 6.582, 10.89], [6.465, 2.39, 7.321], [8.706, 2.317, 12.183], [0.281, 6.549, 9.918], [5.587, 5.098, 12.308], [6.423, 4.464, 20.037], [7.576, -0.016, 19.617], [4.17, 0.505, 21.752], [7.662, 1.766, 23.331], [8.7, 4.222, 14.998], [0.714, 5.606, 19.53], [2.409, 3.186, 18.399], [5.908, 2.918, 23.76], [6.489, 1.64, 19.367], [4.923, 1.666, 16.832], [9.409, 4.352, 22.229], [9.257, 1.754, 19.937], [4.17, 5.754, 21.747], [9.416, 0.476, 23.706], [0.659, 0.51, 21.748], [4.164, 7.014, 23.328], [0.802, 1.943, 17.909], [2.144, 6.992, 19.513], [9.418, 8.167, 23.758], [7.666, 8.482, 21.945], [4.167, 8.481, 21.94], [4.859, 0.689, 14.978], [8.07, 3.44, 17.554], [4.163, 1.766, 23.331], [5.674, 9.801, 20.098], [3.788, 8.019, 19.603], [8.724, 0.326, 17.833], [7.132, 4.644, 16.229], [2.986, 2.241, 16.46], [0.66, 1.767, 23.33], [0.804, 9.806, 17.957], [0.659, 3.234, 21.939], [0.662, 7.017, 23.325], [2.74, 9.708, 20.145], [4.365, 2.682, 18.573], [7.861, 3.16, 19.482], [5.919, 0.476, 23.703], [4.162, 3.228, 21.936], [2.412, 5.725, 23.691], [9.415, 9.604, 22.232], [7.658, 5.76, 21.748], [2.411, 4.347, 22.226], [7.66, 3.233, 21.941], [0.654, 5.758, 21.745], [3.926, 7.884, 17.667], [2.148, 4.303, 20.101], [7.215, 6.008, 17.689], [9.533, 8.709, 18.055], [9.297, 4.72, 20.016], [2.413, 8.164, 23.757], [2.301, 1.701, 19.88], [4.175, 0.876, 19.706], [1.458, 4.85, 17.722], [5.913, 5.725, 23.704], [7.746, 8.376, 18.955], [5.913, 8.166, 23.762], [1.882, 0.513, 16.654], [5.918, 9.6, 22.234], [7.67, 0.509, 21.75], [0.48, 0.742, 19.611], [7.242, 6.329, 19.675], [5.911, 4.351, 22.231], [8.134, 0.998, 15.318], [9.41, 2.918, 23.758], [2.413, 0.475, 23.699], [7.664, 7.014, 23.332], [2.412, 2.916, 23.756], [5.544, 7.091, 19.806], [9.584, 9.664, 20.047], [0.665, 8.484, 21.934], [9.409, 5.726, 23.701], [2.416, 9.6, 22.232], [1.413, 0.48, 13.359], [5.597, 6.087, 15.49], [9.696, 2.416, 16.289], [8.856, 4.224, 12.966], [6.711, 1.975, 13.954], [5.917, 3.138, 15.864], [9.893, 5.852, 12.268], [6.467, 10.458, 12.756], [2.698, 5.752, 10.716], [6.089, 8.002, 17.141], [0.595, 0.969, 15.284], [2.035, 6.977, 17.104], [-0.161, 6.959, 18.157], [7.13, 8.467, 12.288], [6.341, 10.445, 17.062], [8.397, 8.89, 16.279], [2.311, 6.915, 12.275]]}, "run_times": ["melt and quench of 2 cells with the learned potential PET-MAD, 64 runs (161 atoms): 2,178 to 7,550 s each on 4 vCPUs (AMD EPYC, Intel Xeon).", "r²SCAN relaxation, 127 runs (161 atoms): 115 to 838 s each on 16 vCPUs (AMD EPYC, Intel Xeon).", "HSE06 single point, 4 runs (161 atoms): 594 to 730 s each on 16 vCPUs (AMD EPYC)."]}